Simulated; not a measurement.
{"formula": "Tl5I2Cl3", "space_group": "C2/m", "property": "Bader charges", "method": {"name": "r²SCAN+rVV10, with Bader's analysis of the density", "program": "our DFT code", "known_error": "In our tests on over 100 crystals, our DFT code's and VASP's mean charges of an element differed by 0.01 e in the median, and by about 0.3 e at most, in perchlorates, where our DFT code's match a calculation with all the electrons."}, "notes": ["Sites are numbered by element in the order of the structure's list, and are given only where an element's atoms differ by 0.05 e or more.", "A Bader charge is not an oxidation state: in a salt it's usually smaller, and in an alloy it also counts how the atoms share the space.", "Our own script averages the atoms' charges, and gives any maximum of the density on a bond between two like atoms of a non-metal or metalloid to those atoms.", "The values leave out spin–orbit coupling.", "The remaining notes are on the crystal's structure and ground state.", "Without spin–orbit coupling, the gap in r²SCAN+rVV10 of a halide of Tl or Pb is typically about 10% too narrow.", "With spin–orbit coupling a gap in r²SCAN+rVV10 is usually too narrow, so it needn't be nearer the real one than the gap without."], "values": {"mean_charges_e": {"Tl": 0.67, "I": -0.6, "Cl": -0.72}, "charges_of_unlike_sites_e": {"Tl1": 0.63, "Tl2": 0.66, "Tl3": 0.69}, "mean_basin_volumes_Å3": {"Tl": 32.4, "I": 49.6, "Cl": 32.7}}, "structure": {"cell": {"a": 16.591, "b": 4.673, "c": 11.465, "beta": 125.59}, "sites": [["Tl", "2a", 0, 0, 0], ["Tl", "4i", 0.0894, 0, 0.4219], ["Tl", "4i", 0.2929, 0, 0.1961], ["I", "4i", 0.3446, 0, 0.7353], ["Cl", "2d", 0, 0.5, 0.5], ["Cl", "4i", 0.1183, 0, 0.8651]], "relaxed_in": "r²SCAN+rVV10", "starting_structure": "a calculated one from the Alexandria database"}, "ground_state": {"method": "r²SCAN+rVV10", "program": "our DFT code", "energy_above_hull_meV_per_atom": 41, "magnetic_order": "none"}, "run_times": {"this_property": ["Our DFT code, r²SCAN+rVV10 single point with Bader charges (10 atoms, 120 k-points): 8 s on 16 vCPUs (AMD EPYC)."]}}